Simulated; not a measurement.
{"material": "amorphous Si₈₅Y₁₅ oxynitride with 63% N", "family": "silicate glasses and oxynitrides", "design": {"base": "Si", "second": "Y", "second_percent": 15, "third": null, "third_percent": 0, "fourth": null, "fourth_percent": 0, "nitrogen": 63}, "nominal_atomic_percent": {"N": 37.43, "O": 21.98, "Si": 34.5, "Y": 6.09}, "method": "One cell of this glass, which learned potentials quenched from the melt and DFT then relaxed. One cell's values scatter about the glass's. Springs kept the hot anions from pairing. So fast a quench leaves more disorder than a real glass has, and the composition may really crystallise or unmix. VASP then calculated the cells in r²SCAN+rVV10 at one k-point, without spin. A cell counts as relaxed if no force is over 0.15 eV/Å. A learned potential proposes how the ions follow a strain or a field, and directions in which it slides are pinned. That can leave one cell's modulus a fifth too high. The moduli are Voigt's averages, an upper bound. Neighbours are counted within 1.32 times the cation's usual distance to its three nearest anions, and their means are over the cations. The mean bond length averages each kind of bond's median. The formation energy is from the elements' crystals and molecules, whose runs had their own cutoff and k-meshes, with no correction. The electrons' responses are plain r²SCAN's. The spectrum is of independent electrons on a finer mesh, with the empty bands raised by HSE06's shift. Tauc's line is fitted where α is 30,000 to 200,000 per cm, and no gap is given where it ends well below the cells' lowest transitions. The index is at 633 nm, from ε∞ in a finite field, with that spectrum's dispersion.", "check_against_measurements": {"summary": "Against measurements on dense films and bulk glasses of oxides and oxynitrides, this method's mean error, and its root-mean-square error in a change, were: density 1% low and 5% (45 cases); Young's modulus 18% low and 21% (29 cases); index 1% high and 3% (34 cases); dielectric constant κ 3% low and 37% (76 cases); Tauc gap 13% low and 23% (31 cases, and 1 with no value). Over amorphous materials of all sorts, they were 1% high and 2% for 50 bond lengths, and 1% high and 13% for 53 coordination numbers. No formation energy or thermal conductivity was compared.", "properties": {"density": {"bar": "met", "least_change_taken_as_resolved": "12%"}, "Young's modulus": {"bar": "missed, with an error in a change of 21% (23% among films), against a bar of 11% and 64% for predicting no change", "least_change_taken_as_resolved": "26%"}, "refractive index": {"bar": "missed, with an error in a change of 4.1% among films, against a bar of 3.5% and 19% for predicting no change", "least_change_taken_as_resolved": "7%"}, "dielectric constant κ": {"bar": "missed, with an error in a change of 37% (45% among films), against a bar of 15% and 90% for predicting no change", "least_change_taken_as_resolved": "45%"}, "Tauc gap": {"bar": "missed, with an error in a change of 23%, against a bar of 9% and 39% for predicting no change", "least_change_taken_as_resolved": "26%"}, "mean bond length": {"bar": "missed, with an error in a change of 2.7% among films, against a bar of 2% and 22% for predicting no change", "least_change_taken_as_resolved": "4%"}, "mean coordination number": {"bar": "missed, with an error in a change of 13% (15% among films), against a bar of 10% and 69% for predicting no change", "least_change_taken_as_resolved": "17%"}}}, "atoms_in_the_cell": {"N": 38, "O": 22, "Si": 35, "Y": 6}, "density_g_per_cm3": 3.355, "youngs_modulus_gpa": 188.639, "mean_coordination": 4.439, "mean_bond_length_angstrom": 1.873, "formation_energy_ev_per_atom": -1.884, "bulk_modulus_gpa": 128.889, "shear_modulus_gpa": 75.091, "failures": [], "structure_from_the_learned_potential": {"cubic_cell_side_angstrom": 10.602, "positions_angstrom": {"N": [[7.592, 9.725, 2.452], [3.351, 1.529, 0.41], [5.1, 5.809, 6.504], [6.092, 3.34, 7.114], [10.386, 9.709, 2.364], [8.822, 4.558, 8.32], [8.848, 4.743, 2.808], [8.696, 0.936, 0.811], [2.297, 6.776, 6.017], [6.252, 5.278, 9.09], [5.093, 9.997, 3.186], [10.35, 5.684, 5.322], [2.734, 8.534, 8.817], [7.309, 2.562, 9.701], [8.209, 7.312, 8.733], [0.686, 0.233, 10.427], [9.154, 7.414, 1.946], [7.428, 5.726, 5.215], [5.654, 3.497, 4.741], [1.031, 6.952, 3.131], [3.043, 6.579, 0.546], [3.315, 3.142, 6.034], [5.538, 8.003, 8.582], [4.856, 0.902, 5.754], [5.94, 0.464, 0.549], [1.916, 0.679, 6.314], [4.851, 7.589, 4.707], [6.542, 1.649, 2.926], [7.557, 10.145, 9.089], [10.438, 8.348, 4.732], [3.596, 2.602, 3.155], [9.503, 1.447, 8.663], [2.229, 4.031, 10.308], [1.539, 8.512, 0.873], [6.622, 7.108, 2.858], [3.538, 5.264, 4.057], [3.484, 6.023, 8.475], [10.036, 3.033, 10.496]], "O": [[2.402, 2.039, 8.483], [1.28, 2.801, 1.754], [1.935, 0.41, 2.349], [3.929, 9.314, 6.736], [5.731, 3.968, 2.017], [9.241, 3.529, 5.168], [0.726, 3.218, 6.854], [9.205, 0.851, 3.756], [7.416, 8.455, 5.317], [8.257, 5.412, 0.308], [1.172, 6.233, 9.026], [3.964, 9.346, 0.436], [0.659, 8.033, 7.424], [2.889, 9.646, 4.542], [9.566, 9.838, 7.166], [4.476, 0.033, 8.923], [7.662, 0.937, 6.647], [4.644, 3.111, 9.35], [1.29, 3.585, 4.395], [6.922, 8.169, 0.355], [0.232, 5.318, 1.025], [3.444, 7.858, 2.621]], "Si": [[0.759, 3.831, 0.597], [3.87, 6.32, 5.381], [2.623, 1.872, 1.95], [4.129, 8.829, 3.747], [5.361, 2.857, 3.192], [8.965, 0.086, 2.339], [2.893, 8.258, 10.481], [6.584, 7.268, 4.559], [2.001, 7.091, 7.812], [6.158, 0.14, 2.215], [10.292, 8.084, 3.011], [10.043, 1.309, 10.33], [1.037, 10.068, 1.262], [3.159, 2.707, 9.764], [9.307, 5.754, 1.546], [2.948, 3.71, 4.404], [2.502, 5.614, 9.762], [4.394, 0.233, 10.544], [0.919, 6.925, 4.905], [6.224, 4.639, 5.915], [2.102, 7.269, 1.906], [8.97, 3.106, 9.049], [7.98, 5.697, 9.219], [5.129, 6.27, 8.187], [4.966, 2.539, 6.038], [0.172, 3.985, 5.535], [2.102, 2.311, 6.894], [7.093, 8.428, 9.328], [8.836, 4.986, 4.469], [3.458, 10.582, 5.827], [6.106, 3.557, 8.798], [7.318, 0.821, 10.238], [8.501, 0.289, 7.804], [4.292, 9.126, 8.271], [7.533, 8.087, 1.87]], "Y": [[6.902, 0.114, 4.886], [7.785, 3.187, 1.547], [9.166, 7.601, 6.684], [4.825, 5.958, 2.27], [0.53, 10.542, 4.523], [0.93, 10.068, 8.2]]}}, "structure_relaxed_by_dft": {"cubic_cell_side_angstrom": 10.592, "positions_angstrom": {"N": [[7.577, 9.71, 2.442], [3.371, 1.542, 0.413], [5.102, 5.805, 6.496], [6.082, 3.335, 7.107], [10.388, 9.733, 2.442], [8.833, 4.563, 8.288], [8.852, 4.747, 2.792], [8.699, 0.945, 0.826], [2.292, 6.765, 6.019], [6.263, 5.279, 9.073], [5.055, 9.996, 3.152], [10.343, 5.648, 5.33], [2.726, 8.537, 8.819], [7.318, 2.564, 9.674], [8.213, 7.314, 8.715], [0.69, 0.234, 10.456], [9.165, 7.429, 1.908], [7.425, 5.72, 5.207], [5.657, 3.476, 4.74], [1.023, 6.927, 3.129], [3.029, 6.572, 0.541], [3.303, 3.137, 6.033], [5.543, 8.007, 8.561], [4.826, 0.89, 5.735], [5.958, 0.437, 0.517], [1.904, 0.667, 6.327], [4.849, 7.58, 4.691], [6.521, 1.65, 2.888], [7.615, 10.123, 9.057], [10.393, 8.275, 4.736], [3.596, 2.607, 3.153], [9.511, 1.441, 8.66], [2.229, 4.028, 10.286], [1.523, 8.507, 0.897], [6.633, 7.103, 2.852], [3.529, 5.254, 4.057], [3.489, 6.049, 8.47], [10.033, 3.044, 10.479]], "O": [[2.399, 2.026, 8.482], [1.278, 2.791, 1.75], [1.989, 0.395, 2.345], [3.911, 9.289, 6.729], [5.733, 3.987, 2.022], [9.218, 3.502, 5.149], [0.703, 3.176, 6.849], [9.103, 0.83, 3.816], [7.408, 8.458, 5.322], [8.274, 5.402, 0.292], [1.167, 6.222, 8.996], [3.951, 9.348, 0.437], [0.654, 8.06, 7.422], [2.861, 9.605, 4.543], [9.625, 9.925, 7.008], [4.478, 0.043, 8.905], [7.631, 0.956, 6.644], [4.649, 3.122, 9.34], [1.279, 3.567, 4.393], [6.912, 8.155, 0.341], [0.258, 5.321, 1.027], [3.436, 7.833, 2.624]], "Si": [[0.769, 3.83, 0.595], [3.866, 6.311, 5.374], [2.627, 1.861, 1.955], [4.11, 8.825, 3.736], [5.352, 2.854, 3.182], [8.945, 0.089, 2.363], [2.872, 8.259, 10.486], [6.581, 7.266, 4.553], [1.999, 7.099, 7.795], [6.144, 0.133, 2.196], [10.288, 8.077, 3.011], [10.048, 1.317, 10.337], [1.046, 10.068, 1.316], [3.167, 2.707, 9.758], [9.32, 5.764, 1.535], [2.936, 3.702, 4.399], [2.502, 5.612, 9.742], [4.399, 0.238, 10.53], [0.92, 6.887, 4.898], [6.22, 4.626, 5.907], [2.09, 7.251, 1.905], [8.98, 3.112, 9.024], [7.991, 5.698, 9.196], [5.138, 6.275, 8.174], [4.955, 2.525, 6.039], [0.157, 3.953, 5.531], [2.098, 2.297, 6.89], [7.096, 8.426, 9.31], [8.828, 4.97, 4.456], [3.427, 10.552, 5.811], [6.112, 3.558, 8.786], [7.337, 0.815, 10.212], [8.526, 0.308, 7.76], [4.287, 9.123, 8.265], [7.535, 8.081, 1.853]], "Y": [[6.881, 0.122, 4.874], [7.77, 3.209, 1.517], [9.156, 7.563, 6.664], [4.825, 5.973, 2.272], [0.311, 10.477, 4.755], [0.946, 10.086, 8.237]]}}, "run_times": ["melt and quench on the learned potential PET-MAD-S 1.6 (with VASP's single points, to correct its pressure), 6 runs (101 atoms): 4,649 to 5,017 s each on 4 vCPUs (Intel Xeon).", "r²SCAN+rVV10 relaxation in VASP, 6 runs (101 atoms): 337 to 1,490 s each on 16 vCPUs (AMD EPYC, Intel Xeon).", "r²SCAN response to a field in VASP, 4 runs (101 atoms): 1,224 to 1,727 s each on 16 vCPUs (AMD EPYC).", "r²SCAN+rVV10 force constants in VASP, 4 runs (101 atoms): 470 to 532 s each on 16 vCPUs (AMD EPYC).", "r²SCAN+rVV10 elastic constants in VASP, 6 runs (101 atoms): 651 to 1,500 s each on 16 vCPUs (AMD EPYC, Intel Xeon).", "HSE06 levels in VASP, 4 runs (101 atoms): 130 to 212 s each on 16 vCPUs (AMD EPYC, Intel Xeon).", "r²SCAN optical spectrum in VASP, 4 runs (101 atoms): 468 to 763 s each on 16 vCPUs (AMD EPYC)."]}